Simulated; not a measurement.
{"material": "Pm-3m LuPd(111) on Pnma PtSi(101)", "family": "joints between two conductors", "design": {"substrate": "PtSi", "film": "LuPd", "fit": 1}, "method": "One abrupt interface between two stoichiometric slabs in vacuum, at 0 K, with the film strained to the substrate. Indices are on the axes of each space group's standard setting. Each crystal was relaxed beforehand in r²SCAN+rVV10 in VASP. The learned potential PET-MAD ranked its faces and endings, and with D3 chose the arrangement, and but for magnetic metals and some other magnets set the film's thinning and inner displacements and each slab's far face, which DFT holds as they are. r²SCAN+rVV10 in our DFT code (PAW, 480 eV, dipole correction) relaxed up to 6 Å on each side of the interface, and the same atoms of each slab alone, for up to three pairs of endings. The values are those of the pair with the highest work of separation less the cost of its two cuts, which is the potential's less what the bare slabs gain in DFT.", "check_against_measurements": {"summary": "The works were compared with published values for 30 pairs. The 6 pairs of solid elements, whose values rest on estimated surface energies, were 0.27 J/m² off (root mean square), but the 24 of a metal on a carbide, nitride or boride, mostly measured as liquid drops and then raised by 28% (the median by which the solid metals' calculated surface energies exceed their liquids' measured surface tensions), were 1.3 J/m² too high on average, and their differences hardly beat predicting none (1.15 against 1.26 J/m²). The work functions of 41 faces, nearly all of elements, were 0.31 eV off, and 0.11 eV too low on average. Works between other compounds, and the distance, are unchecked. About a fifth of the library was added after this comparison: most of its magnets, ordered alloys and semimetals, every crystal of over 24 atoms, and those with Pr, Nd or a noble gas.", "properties": {"work of separation": {"bar": "missed, with an error in a change of 1.18 J/m², against a bar of 0.45 and 1.44 for predicting no change", "least_change_taken_as_resolved": "1.45 J/m²"}, "contact potential": {"bar": "missed, with an error in a change of 0.41 eV, against a bar of 0.30 and 0.82 for predicting no change", "least_change_taken_as_resolved": "0.45 eV"}}}, "known_limit": "Where our DFT code holds a lanthanide's 4f shell in the core, it uses pslibrary's PAW files with an added f projector. That projector was set by agreement with VASP, so a repeat in VASP isn't wholly independent.", "warnings": ["The 4f electrons of Lu are held in the core, as for a trivalent atom, by pslibrary's PAW files with an added f projector that was set by agreement with VASP.", "Nothing tests how far the two crystals would react in time, or whether this interface could be grown. Other faces, endings or oxygen contents can give very different values."], "substrate": {"formula": "PtSi", "space_group": "Pnma", "lattice_lengths_A": [5.611, 3.606, 5.932], "face": "(101)", "cells_in_the_ending": 1, "outer_planes_before_relaxing": "Pt₂Si, Si at 0.9 Å, Si at 1.7 Å, Pt₂Si at 2.5 Å", "on_the_relaxed_bare_face": "each element's outermost atom lies at a depth of 0.0 Å for Si and 0.1 Å for Pt", "bare_work_function_eV": 5.1}, "film": {"formula": "LuPd", "space_group": "Pm-3m", "lattice_lengths_A": [3.395, 3.395, 3.395], "face": "(111)", "cells_in_the_ending": 1, "outer_planes_before_relaxing": "Lu, Pd at 1.0 Å, Lu at 2.0 Å, Pd at 2.9 Å", "on_the_relaxed_bare_face": "each element's outermost atom lies at a depth of 0.0 Å for Lu and 1.0 Å for Pd", "note": "The lattice lengths are the unstrained crystal's, and the bare levels the strained film's.", "bare_work_function_eV": 2.78}, "fit": "6 cells of LuPd(111) on 4 of PtSi(101), with [1-21] along [10-1], in 117.8 Å² and 168 atoms; the film is strained by +0.1% and −1.8% in the plane and +1.1% along its normal", "values": {"work_of_separation_J_per_m2": 3.01, "shortest_distance_across_A": 2.62, "contact_potential_eV": -2.32}, "standard_errors": {"work_of_separation_J_per_m2": 0.03, "contact_potential_eV": 0.59, "shortest_distance_across_A": 0.11}, "definitions": {"work_of_separation_J_per_m2": "The energy to part the interface into two relaxed slabs, with the film still strained.", "shortest_distance_across_A": "The shortest distance between an atom of the substrate and one of the film.", "contact_potential_eV": "The film's work function less the substrate's, on the bare faces that join.", "standard_errors": "Rough allowances for tied endings, a field in a slab, charge in r²SCAN's bands or a semimetal's gap on the k-mesh. They aren't statistical, and leave out the method's own error."}, "search": ["the learned potential PET-MAD, with D3's dispersion, relaxed 32 placings of 2 pairs of endings, and has a work of separation of 3.05 J/m² for this one", "PtSi ends, before relaxing and in one cell of its face, in Pt₂Si, Si at 0.9 Å, Si at 1.7 Å, Pt₂Si at 2.5 Å", "LuPd ends, before relaxing and in one cell of its face, in Lu, Pd at 1.0 Å, Lu at 2.0 Å, Pd at 2.9 Å"], "other_endings": ["in the same DFT with LuPd ending in Pd, Lu at 1.0 Å, Pd at 2.0 Å, Lu at 2.9 Å, which ranks 0.06 J/m² behind: contact potential −1.14 eV and work of separation 2.95 J/m², with a bare work function of 3.95 eV for LuPd and Pd–Si nearest across (its joined cell's furthest atom, of Pd, moved 0.77 Å)", "another pair of endings ties with the first, in this ranking or in the potential's alone, so its values could have come first"], "bonding": "shortest distance across 2.62 Å (Pd–Si, the film's atom first); contacts within 1.17 times their covalent radii and 0.7 Å of both atoms' shortest: Pd–Si 1.7 per nm² at 2.62–2.64 Å, Lu–Si 11.9 per nm² at 2.70–3.28 Å, Lu–Pt 18.7 per nm² at 2.74–3.51 Å, Pd–Pt 5.9 per nm² at 2.79–3.03 Å", "structure": {"cell_A": [[0.0, 8.165, 0.0], [-14.425, 0.0, 0.0], [0.0, 0.0, 35.84]], "symbols": "Pt Pt Si Si Si Si Pt Pt Pt Pt Si Si Si Si Pt Pt Pt Pt Si Si Si Si Pt Pt Pt Pt Si Si Si Si Pt Pt Pt Pt Si Si Si Si Pt Pt Pt Pt Si Si Si Si Pt Pt Pt Pt Si Si Si Si Pt Pt Pt Pt Si Si Si Si Pt Pt Pt Pt Si Si Si Si Pt Pt Pt Pt Si Si Si Si Pt Pt Pt Pt Si Si Si Si Pt Pt Pt Pt Si Si Si Si Pt Pt Pd Lu Pd Lu Pd Lu Pd Lu Pd Lu Pd Lu Pd Lu Pd Lu Pd Lu Pd Lu Pd Lu Pd Lu Pd Lu Pd Lu Pd Lu Pd Lu Pd Lu Pd Lu Pd Lu Pd Lu Pd Lu Pd Lu Pd Lu Pd Lu Pd Lu Pd Lu Pd Lu Pd Lu Pd Lu Pd Lu Pd Lu Pd Lu Pd Lu Pd Lu Pd Lu Pd Lu", "substrate_atoms": 96, "positions_from_the_learned_potential_A": [[-8.12, 4.35, 6.69], [-9.92, 0.2, 6.73], [-9.92, 5.94, 6.6], [-9.92, 2.58, 7.26], [-8.11, 0.48, 8.16], [-8.11, 5.23, 8.84], [-8.12, 2.79, 9.09], [-9.91, 6.8, 9.12], [-8.11, 0.4, 10.61], [-9.92, 4.45, 10.68], [-9.91, 2.04, 10.79], [-9.92, 6.82, 11.49], [-8.11, 4.74, 12.27], [-8.14, 1.36, 12.94], [-8.16, 7.11, 13.11], [-9.93, 2.97, 13.2], [-8.14, 4.58, 14.64], [-10.01, 0.6, 14.87], [-9.85, 6.34, 14.97], [-9.85, 3.0, 15.72], [-8.05, 0.77, 16.34], [-7.68, 5.33, 16.92], [-7.83, 2.98, 17.31], [-9.36, 7.01, 17.27], [-4.51, 4.35, 6.69], [-6.31, 0.2, 6.73], [-6.31, 5.94, 6.6], [-6.31, 2.58, 7.26], [-4.51, 0.48, 8.16], [-4.5, 5.23, 8.84], [-4.51, 2.79, 9.09], [-6.3, 6.8, 9.12], [-4.5, 0.4, 10.61], [-6.32, 4.45, 10.68], [-6.31, 2.04, 10.79], [-6.31, 6.82, 11.49], [-4.51, 4.74, 12.27], [-4.46, 1.35, 12.94], [-4.47, 7.1, 13.1], [-6.3, 2.98, 13.09], [-4.46, 4.59, 14.64], [-6.31, 0.53, 14.57], [-6.3, 6.22, 14.72], [-6.31, 2.85, 15.46], [-4.58, 0.77, 16.35], [-4.93, 5.31, 16.91], [-4.81, 2.97, 17.33], [-6.3, 7.23, 16.99], [-0.91, 4.35, 6.69], [-2.71, 0.2, 6.73], [-2.71, 5.94, 6.6], [-2.71, 2.58, 7.26], [-0.9, 0.48, 8.16], [-0.89, 5.23, 8.84], [-0.91, 2.79, 9.09], [-2.7, 6.8, 9.12], [-0.9, 0.4, 10.61], [-2.71, 4.45, 10.68], [-2.7, 2.04, 10.79], [-2.7, 6.82, 11.49], [-0.9, 4.74, 12.27], [-0.92, 1.39, 12.92], [-0.92, 7.13, 13.1], [-2.67, 2.97, 13.2], [-0.88, 4.82, 14.69], [-2.63, 0.6, 14.87], [-2.75, 6.35, 14.97], [-2.78, 3.0, 15.72], [-0.58, 1.13, 16.27], [-1.07, 5.97, 17.1], [-0.89, 3.5, 17.18], [-3.26, 7.0, 17.27], [-11.73, 4.35, 6.69], [-13.52, 0.2, 6.73], [-13.52, 5.94, 6.6], [-13.53, 2.58, 7.26], [-11.72, 0.48, 8.16], [-11.71, 5.23, 8.84], [-11.73, 2.79, 9.09], [-13.51, 6.8, 9.12], [-11.71, 0.4, 10.61], [-13.53, 4.45, 10.68], [-13.52, 2.04, 10.79], [-13.52, 6.82, 11.49], [-11.72, 4.74, 12.27], [-11.69, 1.38, 12.92], [-11.71, 7.13, 13.1], [-13.51, 3.07, 13.1], [-11.72, 4.82, 14.69], [-13.52, 0.63, 14.49], [-13.51, 6.45, 15.01], [-13.52, 3.18, 15.53], [-12.05, 1.14, 16.28], [-11.55, 5.97, 17.11], [-11.74, 3.51, 17.19], [-13.53, 7.5, 17.27], [-3.93, 7.5, 29.24], [-6.34, 6.16, 28.7], [-3.93, 4.81, 27.56], [-3.93, 7.53, 26.59], [-6.33, 6.18, 25.73], [-3.93, 4.81, 24.66], [-3.89, 7.48, 23.56], [-6.33, 6.24, 22.65], [-3.9, 4.78, 21.75], [-3.97, 7.51, 20.63], [-6.4, 6.49, 19.71], [-3.05, 4.67, 18.88], [-8.74, 7.5, 29.24], [-11.14, 6.16, 28.7], [-8.74, 4.81, 27.56], [-8.74, 7.53, 26.59], [-11.14, 6.18, 25.73], [-8.73, 4.81, 24.66], [-8.77, 7.48, 23.58], [-11.18, 6.15, 22.42], [-8.72, 4.8, 21.74], [-8.72, 7.57, 20.68], [-11.25, 6.89, 19.52], [-9.55, 4.71, 18.9], [-6.34, 3.42, 29.24], [-8.74, 2.08, 28.7], [-6.34, 0.72, 27.56], [-6.33, 3.45, 26.59], [-8.74, 2.1, 25.73], [-6.33, 0.73, 24.66], [-6.32, 3.51, 23.54], [-8.71, 2.12, 22.82], [-6.32, 0.9, 21.69], [-6.3, 3.84, 20.36], [-8.65, 2.3, 20.15], [-6.33, 1.1, 18.82], [-13.55, 7.5, 29.24], [-1.53, 6.16, 28.7], [-13.55, 4.81, 27.56], [-13.55, 7.53, 26.59], [-1.53, 6.18, 25.73], [-13.54, 4.81, 24.66], [-13.54, 7.47, 23.55], [-1.48, 6.15, 22.42], [-13.54, 4.74, 21.88], [-13.54, 8.09, 20.47], [-1.39, 6.87, 19.52], [-13.53, 5.03, 19.0], [-11.14, 3.42, 29.24], [-13.55, 2.08, 28.7], [-11.14, 0.72, 27.56], [-11.14, 3.45, 26.59], [-13.55, 2.1, 25.73], [-11.14, 0.73, 24.66], [-11.14, 3.48, 23.63], [-13.54, 2.02, 22.95], [-11.05, 0.7, 21.79], [-11.51, 3.13, 20.77], [-13.53, 2.1, 18.85], [-10.35, 1.25, 18.35], [-1.53, 3.42, 29.24], [-3.93, 2.08, 28.7], [-1.53, 0.72, 27.56], [-1.53, 3.45, 26.59], [-3.93, 2.1, 25.73], [-1.52, 0.73, 24.66], [-1.52, 3.48, 23.63], [-3.94, 2.1, 22.81], [-1.63, 0.68, 21.76], [-1.13, 3.12, 20.77], [-3.98, 2.26, 20.15], [-2.26, 1.23, 18.36]], "relaxed_positions_A": [[-8.12, 4.35, 6.69], [-9.92, 0.2, 6.73], [-9.92, 5.94, 6.6], [-9.92, 2.58, 7.26], [-8.11, 0.48, 8.16], [-8.11, 5.23, 8.84], [-8.12, 2.79, 9.09], [-9.91, 6.8, 9.12], [-8.11, 0.4, 10.61], [-9.92, 4.45, 10.68], [-9.91, 2.04, 10.79], [-9.92, 6.82, 11.49], [-8.11, 4.74, 12.27], [-8.15, 1.36, 12.94], [-8.14, 7.12, 13.12], [-9.93, 2.98, 13.2], [-8.11, 4.6, 14.63], [-9.97, 0.62, 14.87], [-9.83, 6.36, 14.95], [-9.83, 3.04, 15.71], [-8.06, 0.82, 16.39], [-7.77, 5.42, 16.92], [-7.84, 3.06, 17.29], [-9.45, 7.07, 17.25], [-4.51, 4.35, 6.69], [-6.31, 0.2, 6.73], [-6.31, 5.94, 6.6], [-6.31, 2.58, 7.26], [-4.51, 0.48, 8.16], [-4.5, 5.23, 8.84], [-4.51, 2.79, 9.09], [-6.3, 6.8, 9.12], [-4.5, 0.4, 10.61], [-6.32, 4.45, 10.68], [-6.31, 2.04, 10.79], [-6.31, 6.82, 11.49], [-4.51, 4.74, 12.27], [-4.46, 1.36, 12.94], [-4.48, 7.12, 13.12], [-6.3, 2.97, 13.07], [-4.49, 4.6, 14.64], [-6.31, 0.56, 14.61], [-6.31, 6.27, 14.74], [-6.31, 2.87, 15.46], [-4.56, 0.82, 16.41], [-4.86, 5.41, 16.92], [-4.8, 3.06, 17.31], [-6.31, 7.24, 17.01], [-0.91, 4.35, 6.69], [-2.71, 0.2, 6.73], [-2.71, 5.94, 6.6], [-2.71, 2.58, 7.26], [-0.9, 0.48, 8.16], [-0.89, 5.23, 8.84], [-0.91, 2.79, 9.09], [-2.7, 6.8, 9.12], [-0.9, 0.4, 10.61], [-2.71, 4.45, 10.68], [-2.7, 2.04, 10.79], [-2.7, 6.82, 11.49], [-0.9, 4.74, 12.27], [-0.91, 1.4, 12.93], [-0.92, 7.16, 13.09], [-2.68, 2.98, 13.2], [-0.88, 4.86, 14.68], [-2.66, 0.62, 14.87], [-2.78, 6.36, 14.95], [-2.8, 3.03, 15.72], [-0.61, 1.13, 16.29], [-1.03, 5.97, 17.11], [-0.9, 3.51, 17.16], [-3.17, 7.07, 17.26], [-11.73, 4.35, 6.69], [-13.52, 0.2, 6.73], [-13.52, 5.94, 6.6], [-13.53, 2.58, 7.26], [-11.72, 0.48, 8.16], [-11.71, 5.23, 8.84], [-11.73, 2.79, 9.09], [-13.51, 6.8, 9.12], [-11.71, 0.4, 10.61], [-13.53, 4.45, 10.68], [-13.52, 2.04, 10.79], [-13.52, 6.82, 11.49], [-11.72, 4.74, 12.27], [-11.71, 1.4, 12.93], [-11.7, 7.15, 13.09], [-13.52, 3.1, 13.11], [-11.73, 4.86, 14.68], [-13.52, 0.65, 14.52], [-13.52, 6.48, 14.98], [-13.52, 3.19, 15.53], [-12.02, 1.13, 16.3], [-11.59, 5.98, 17.12], [-11.73, 3.52, 17.17], [-13.52, 7.5, 17.3], [-3.93, 7.53, 29.25], [-6.33, 6.19, 28.71], [-3.93, 4.84, 27.57], [-3.93, 7.56, 26.6], [-6.33, 6.21, 25.74], [-3.93, 4.84, 24.67], [-3.9, 7.52, 23.58], [-6.33, 6.28, 22.68], [-3.89, 4.83, 21.74], [-3.98, 7.55, 20.64], [-6.38, 6.62, 19.73], [-2.99, 4.71, 18.85], [-8.74, 7.53, 29.25], [-11.14, 6.19, 28.71], [-8.74, 4.84, 27.57], [-8.74, 7.56, 26.6], [-11.14, 6.21, 25.74], [-8.73, 4.84, 24.67], [-8.75, 7.53, 23.6], [-11.17, 6.18, 22.46], [-8.71, 4.85, 21.75], [-8.7, 7.6, 20.68], [-11.25, 6.89, 19.55], [-9.61, 4.75, 18.89], [-6.34, 3.44, 29.25], [-8.74, 2.11, 28.71], [-6.34, 0.75, 27.57], [-6.33, 3.48, 26.6], [-8.74, 2.12, 25.74], [-6.33, 0.76, 24.67], [-6.32, 3.54, 23.57], [-8.7, 2.15, 22.78], [-6.32, 0.95, 21.68], [-6.3, 3.94, 20.29], [-8.61, 2.36, 20.14], [-6.33, 1.16, 18.8], [-13.55, 7.53, 29.25], [-1.53, 6.19, 28.71], [-13.55, 4.84, 27.57], [-13.55, 7.56, 26.6], [-1.53, 6.21, 25.74], [-13.54, 4.84, 24.67], [-13.54, 7.5, 23.61], [-1.48, 6.2, 22.46], [-13.53, 4.75, 21.91], [-13.54, 8.12, 20.44], [-1.39, 6.86, 19.56], [-13.53, 5.04, 18.99], [-11.14, 3.44, 29.25], [-13.55, 2.11, 28.71], [-11.14, 0.75, 27.57], [-11.14, 3.48, 26.6], [-13.55, 2.12, 25.74], [-11.14, 0.76, 24.67], [-11.13, 3.51, 23.68], [-13.54, 2.04, 22.98], [-11.08, 0.71, 21.81], [-11.47, 3.16, 20.84], [-13.53, 2.23, 18.97], [-10.36, 1.31, 18.42], [-1.53, 3.44, 29.25], [-3.93, 2.11, 28.71], [-1.53, 0.75, 27.57], [-1.53, 3.48, 26.6], [-3.93, 2.12, 25.74], [-1.52, 0.76, 24.67], [-1.53, 3.51, 23.68], [-3.95, 2.14, 22.78], [-1.61, 0.71, 21.77], [-1.18, 3.18, 20.85], [-4.01, 2.34, 20.13], [-2.23, 1.28, 18.44]], "largest_force_eV_per_A": 0.042}, "run_times": ["structure search with the learned potential PET-MAD and D3 (168 atoms): 246 s on 16 vCPUs (Intel Xeon).", "r²SCAN+rVV10 relaxation of a slab in our DFT code, 4 runs (72 to 168 atoms): 389 to 2,518 s each on 16 vCPUs (Intel Xeon).", "r²SCAN+rVV10 single point of a slab in our DFT code, 4 runs (72 to 168 atoms): 291 to 3,095 s each on 16 vCPUs (Intel Xeon).", "r²SCAN+rVV10 relaxation of a slab in our DFT code (96 atoms): 192 s on 16 vCPUs (Intel Xeon).", "r²SCAN+rVV10 single point of a slab in our DFT code (96 atoms): 225 s on 16 vCPUs (Intel Xeon)."]}